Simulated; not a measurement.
{"formula": "Rb3Ca2BiO6", "space_group": "C2/m", "property": "electric field gradients and quadrupole couplings", "method": {"name": "r²SCAN", "program": "dft", "known_error": "In our tests on 74 crystals, 83 quadrupole couplings of various elements lay typically 10% from the measured ones, and within 25% four times in five, though small ones can be far off."}, "notes": ["The gradients are for atoms at rest. Vzz is the tensor's principal value of largest size. A coupling is the size of eQVzz/h, for the isotope's tabulated quadrupole moment Q (Stone, IAEA, INDC(NDS)-0833, 2021, and for Bi arXiv:2503.19488). A site's number counts its element's sites in the structure's order. The gradients are calculated with harder PAW data than usual, which can change the gradients at elements other than Bi by about a tenth.", "Spin–orbit coupling is left out, which can move the gradients at and beside Bi. In our tests it moved some heavy elements' by next to nothing, and Bi's in Bi₂Se₃ by over half.", "The remaining notes are on the crystal's structure and ground state.", "The gap in r²SCAN is typically 20 to 30% too narrow, by our tests."], "structure": {"cell": {"a": 6.015, "b": 10.414, "c": 6.765, "beta": 107.23}, "sites": [["Rb", "2a", 0, 0, 0], ["Rb", "4g", 0, 0.3283, 0], ["Ca", "4h", 0, 0.1664, 0.5], ["Bi", "2d", 0, 0.5, 0.5], ["O", "4i", 0.2586, 0, 0.6822], ["O", "8j", 0.2116, 0.3486, 0.6793]], "relaxed_in": "r²SCAN", "starting_structure": "a calculated one from the Alexandria database"}, "values": {"sites": {"Rb1": {"Vzz_1e21_V_per_m2": -14.8, "asymmetry": 0.08, "isotope": "87Rb", "quadrupole_coupling_size_MHz": 47.9, "highest_NQR_line_MHz": 24.0}, "Rb2": {"Vzz_1e21_V_per_m2": -13.1, "asymmetry": 0.07, "isotope": "87Rb", "quadrupole_coupling_size_MHz": 42.1, "highest_NQR_line_MHz": 21.1}, "Ca": {"Vzz_1e21_V_per_m2": 3.52, "asymmetry": 0.07, "isotope": "43Ca", "quadrupole_coupling_size_MHz": 3.47, "highest_NQR_line_MHz": 0.743}, "Bi": {"Vzz_1e21_V_per_m2": 7.17, "asymmetry": 0.15, "Vzz_axis": "at 59° to its shortest bond (to O)", "isotope": "209Bi", "quadrupole_coupling_size_MHz": 73.2, "highest_NQR_line_MHz": 12.2}, "O1": {"Vzz_1e21_V_per_m2": 9.89, "asymmetry": 0.02, "isotope": "17O", "quadrupole_coupling_size_MHz": 6.12, "highest_NQR_line_MHz": 1.84}, "O2": {"Vzz_1e21_V_per_m2": 10.0, "asymmetry": 0.04, "isotope": "17O", "quadrupole_coupling_size_MHz": 6.2, "highest_NQR_line_MHz": 1.86}}}, "ground_state": {"method": "r²SCAN", "program": "dft", "energy_above_hull_meV_per_atom": 0, "magnetic_order": "none"}, "notes_on_the_results": {"notes": ["By Löwdin's projections, Bi's p orbital along the axis of Vzz holds 0.61 electrons, and the two across it 0.58 each on average. These counts move charge from anions to cations, so they compare only between sites with like neighbours, and to about 0.03 electron. In our tests an imbalance of under 0.2 electron followed the gradient poorly."]}, "run_times": {"this_property": ["r²SCAN single point with electric field gradients (12 atoms, 180 k-points, 800 eV cutoff): 69 s on 4 vCPUs (Intel Xeon).", "r²SCAN single point (12 atoms, 180 k-points): 34 s on 4 vCPUs (Intel Xeon).", "Together these used 6.9 vCPU-minutes."]}}